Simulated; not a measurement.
{"formula": "VW2Mo", "space_group": "P4/mmm", "property": "relaxed structure and formation energy", "method": {"name": "r²SCAN", "program": "dft", "known_error": "On alloys and other crystals with few anions or none in our tests, it missed measured formation enthalpies by 0.05 eV per atom and volumes by 1.5% on average. Its competing phases and elements may have used any of our builds. Put on one zero, their energies agreed within 0.13 meV per atom in nine of ten, but about one magnetic run in fifty ended in another state."}, "notes": ["A learned potential took the relaxation's first steps, and DFT finished it. No distortion of lower symmetry was looked for, except any that an order of spins or orbitals brings, so the crystal may be unstable against one.", "The values with spin–orbit coupling rest on a further run, with no atom moved. All the others leave it out.", "The hull is built from a list of measured and predicted phases of these elements, in the same method. Most of those were relaxed by a learned potential and then loosely by DFT, which in a few left the potential's cell as it was.", "In our tests the cohesive energies of 22 transition metals missed by 0.4 eV per atom on average, and a compound carries its elements' errors in proportion.", "The states at the Fermi level are averaged over about 0.1 eV.", "The formation energy is relative to bcc V, bcc W and bcc Mo."], "caution": "Some of these results are doubtful; see the notes after them.", "values": {"formation_energy_eV_per_atom": -0.08, "energy_above_hull_meV_per_atom": 22, "cohesive_energy_eV_per_atom": 6.64, "band_gap_eV": 0.0, "states_at_fermi_level_per_eV_per_atom": 0.35, "unenhanced_sommerfeld_coefficient_mJ_per_K2_per_mol_of_atoms": 0.83, "density_g_per_cm3": 14.13, "volume_Å3_per_atom": 15.12, "magnetic_order": "none", "formation_energy_with_spin_orbit_eV_per_atom": -0.07, "band_gap_with_spin_orbit_eV": 0.0, "states_at_fermi_level_with_spin_orbit_per_eV_per_atom": 0.38, "dimensions_of_bonding": 3, "is_polar": false, "nearest_neighbours_Å": {"V–W": 2.7, "W–Mo": 2.7}, "neighbours": {"V": "8 W at 2.70 Å, 4 Mo at 3.11 Å and 2 V at 3.12 Å", "W": "4 V at 2.70 Å, 4 Mo at 2.70 Å and 6 W (4 at 3.11 and 2 at 3.12 Å)", "Mo": "8 W at 2.70 Å, 4 V at 3.11 Å and 2 Mo at 3.12 Å"}, "lowest_mixture_of_other_formulas": [{"formula": "V2W7", "space_group": "P-3m1", "share_of_atoms": 0.562, "formation_energy_eV_per_atom": -0.087, "structure_is_by_analogy": true}, {"formula": "VWMo2", "space_group": "Fm-3m", "share_of_atoms": 0.25, "formation_energy_eV_per_atom": -0.111, "structure_is_from": "OQMD"}, {"formula": "VMo2", "space_group": "I4/mmm", "share_of_atoms": 0.188, "formation_energy_eV_per_atom": -0.131, "structure_is_from": "Alexandria"}], "energy_above_that_mixture_meV_per_atom": 22}, "structure": {"cell": {"a": 4.402, "c": 3.122}, "sites": [["V", "1a", 0, 0, 0], ["W", "2e", 0, 0.5, 0.5], ["Mo", "1c", 0.5, 0.5, 0]], "relaxed_in": "r²SCAN", "before_relaxation": {"source": "a calculated one from the Alexandria database", "space_group": "P4/mmm", "cell": {"a": 4.431, "c": 3.134}, "sites": [["V", "1a", 0, 0, 0], ["W", "2e", 0, 0.5, 0.5], ["Mo", "1c", 0.5, 0.5, 0]]}}, "notes_on_the_results": {"notes": ["Another structure of this formula, one from OQMD in space group F-43m, lies 20 meV per atom below the crystal. That structure has a formation energy of −0.100 eV per atom and 15.1 Å³ per atom, and is listed with 4 atoms in its primitive cell. On its own mesh of k-points, that structure's gap is zero in r²SCAN.", "No lower state came from starting with parallel or opposed spins."]}, "run_times": {"relaxation_and_ground_state": ["The learned potential PET-OMat, first guess at the structure, which DFT may not use (4 atoms): 4 s on 4 vCPUs (AMD EPYC).", "r²SCAN single point, 10 runs: from 6 s (4 atoms, 512 k-points, light settings) to 18 s (8 atoms, 256 k-points, spin-polarised, light settings) on 4 vCPUs (Intel Xeon), summing to 1.8 min.", "r²SCAN relaxation (4 atoms, 588 k-points, 4 steps): 15 s on 4 vCPUs (Intel Xeon).", "r²SCAN relaxation (4 atoms, 3,388 k-points, 5 steps): 9 s on 16 vCPUs (Intel Xeon).", "r²SCAN single point with band energies (4 atoms, 700 k-points, bands at 328 k-points): 18 s on 4 vCPUs (Intel Xeon).", "r²SCAN single point with density of states (4 atoms, 2,662 k-points): 15 s on 4 vCPUs (Intel Xeon).", "r²SCAN+SOC single point with density of states (4 atoms, 2,662 k-points): 17 s on 16 vCPUs (Intel Xeon).", "Together these used 18 vCPU-minutes."]}}